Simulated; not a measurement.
{"formula": "CoCr2O4", "space_group": "Fd-3m", "property": "electric field gradients and quadrupole couplings", "method": {"name": "r²SCAN+U (U = 2.3 eV on Co and 1 eV on Cr)", "program": "dft", "known_error": "In our tests on 74 crystals, none a known magnet or with a U, 83 quadrupole couplings lay typically 10% from the measured ones, but small ones can be far off, and in four salts with nearly degenerate d orbitals Fe's Mössbauer splittings were mostly 1.6 to 3 times too large."}, "notes": ["The gradients are for atoms at rest. Vzz is the tensor's principal value of largest size. A coupling is the size of eQVzz/h, for the isotope's tabulated quadrupole moment Q (Stone, IAEA, INDC(NDS)-0833, 2021).", "The gradients are those of the magnetic state, whose order, uneven filling of the orbitals or slight distortion can give a site a gradient or an asymmetry that the structure's symmetry forbids. Where it makes a site's atoms differ, the largest is given. An NQR line leaves out the hyperfine field of that order, which would split it.", "The remaining notes are on the crystal's structure and ground state.", "In our tests on oxides, the gap in r²SCAN with a U missed measured ones by 0.5 eV on average, and was about as often too wide as too narrow.", "r²SCAN+U can choose the wrong magnetic order, or give one to a crystal that really has none."], "caution": "The crystal's structure or ground state is in some doubt; see the notes after the results.", "structure": {"origin_choice": 2, "cell": {"a": 8.351}, "sites": [["Co", "8a", 0.125, 0.125, 0.125], ["Cr", "16d", 0.5, 0.5, 0.5], ["O", "32e", 0.2619, 0.2619, 0.2619]], "relaxed_in": "r²SCAN+U (U = 2.3 eV on Co and 1 eV on Cr)", "starting_structure": "a measured one from the Crystallography Open Database"}, "values": {"sites": {"Co": {"Vzz_1e21_V_per_m2": 0.0}, "Cr": {"Vzz_1e21_V_per_m2": -1.52, "asymmetry": 0.0, "isotope": "53Cr", "quadrupole_coupling_size_MHz": 5.51, "highest_NQR_line_MHz": 2.75}, "O": {"Vzz_1e21_V_per_m2": 1.47, "asymmetry": 0.0, "Vzz_axis": "along ⟨111⟩ (towards a neighbouring Co)", "isotope": "17O", "quadrupole_coupling_size_MHz": 0.913, "highest_NQR_line_MHz": 0.274}}}, "ground_state": {"method": "r²SCAN+U", "program": "dft", "energy_above_hull_meV_per_atom": 0, "magnetic_order": "ferrimagnetic"}, "notes_on_the_results": {"notes": ["By Löwdin's projections, O's p orbital along the axis of Vzz holds 1.70 electrons, and the two across it 1.71 each on average. These counts move charge from anions to cations, so they compare only between sites with like neighbours, and to about 0.03 electron. So small an imbalance says little about the gradient.", "The remaining notes are on the crystal's structure and ground state.", "The electrons with a U may settle in several states, and this is the lowest that a search found in this cell."]}, "run_times": {"this_property": ["r²SCAN+U single point with electric field gradients (14 atoms, 7×7×7 k-mesh, spin-polarised): 20 s on 4 vCPUs (AMD EPYC).", "r²SCAN+U single point (14 atoms, 7×7×7 k-mesh, spin-polarised): 18 s on 4 vCPUs (AMD EPYC).", "Together these used 2.5 vCPU-minutes."]}}